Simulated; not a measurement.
{"formula": "Ba2LaMg9", "space_group": "R-3m", "property": "electric field gradients and quadrupole couplings", "method": {"name": "r²SCAN", "program": "dft", "known_error": "In our tests on 74 crystals, 83 quadrupole couplings of various elements lay typically 10% from the measured ones, and within 25% four times in five, though small ones can be far off."}, "notes": ["The gradients are for atoms at rest. Vzz is the tensor's principal value of largest size. A coupling is the size of eQVzz/h, for the isotope's tabulated quadrupole moment Q (Stone, IAEA, INDC(NDS)-0833, 2021). A site's number counts its element's sites in the structure's order."], "caution": "Some of these results are doubtful; see the notes after them.", "values": {"sites": {"Ba": {"Vzz_1e21_V_per_m2": -4.66, "asymmetry": 0.0, "isotope": "137Ba", "quadrupole_coupling_size_MHz": 26.6, "highest_NQR_line_MHz": 13.3}, "La": {"Vzz_1e21_V_per_m2": 1.96, "asymmetry": 0.0, "Vzz_axis": "along c", "isotope": "139La", "quadrupole_coupling_size_MHz": 9.74, "highest_NQR_line_MHz": 2.09}, "Mg1": {"Vzz_1e21_V_per_m2": -0.29, "asymmetry": 0.0, "isotope": "25Mg", "quadrupole_coupling_size_MHz": 1.41, "highest_NQR_line_MHz": 0.423}, "Mg2": {"Vzz_1e21_V_per_m2": -0.48, "asymmetry": 0.0, "isotope": "25Mg", "quadrupole_coupling_size_MHz": 2.31, "highest_NQR_line_MHz": 0.692}, "Mg3": {"Vzz_1e21_V_per_m2": -0.16, "asymmetry": 0.19, "isotope": "25Mg", "quadrupole_coupling_size_MHz": 0.781, "highest_NQR_line_MHz": 0.233}}}, "structure": {"cell": {"a": 6.342, "c": 31.055}, "sites": [["Ba", "6c", 0, 0, 0.1421], ["La", "3a", 0, 0, 0], ["Mg", "3b", 0, 0, 0.5], ["Mg", "6c", 0, 0, 0.3338], ["Mg", "18h", 0.1667, 0.8333, 0.2548]], "relaxed_in": "r²SCAN", "starting_structure": "a calculated one from the Alexandria database"}, "ground_state": {"method": "r²SCAN", "program": "dft", "energy_above_hull_meV_per_atom": 50, "magnetic_order": "none"}, "notes_on_the_results": {"notes": ["At La, a coarser mesh of k-points changes the gradient by 7%.", "At Ba, Mg1, Mg2 and Mg3, a coarser mesh of k-points may change the gradient by up to a quarter, or by 0.04 × 10²¹ V/m² where it is small."]}, "run_times": {"this_property": ["r²SCAN single point with electric field gradients (12 atoms, 500 k-points): 11 s on 16 vCPUs (AMD EPYC).", "r²SCAN single point with electric field gradients (12 atoms, 256 k-points): 18 s on 4 vCPUs (AMD EPYC).", "Together these used 4.1 vCPU-minutes."]}}